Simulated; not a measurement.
{"formula": "VBO4", "space_group": "I-4", "property": "band gap under pressure", "method": {"name": "r²SCAN, from cells of slightly less and more volume with the shape and atoms relaxed, at 0 K", "program": "dft", "known_error": "In our tests of r²SCAN on nine mostly stiff crystals without moments, the gap's dE/d ln V was on average 1.0 eV from the measured one and its dE/dP 7 meV per GPa, though a soft crystal's error per GPa can be many times that."}, "notes": ["The remaining notes are on the crystal's structure and ground state.", "In our tests on thirteen oxides of pentavalent V, the gap in r²SCAN was from 13% narrower than the measured one to 30% wider, and more often wider."], "caution": "Some of these results are doubtful; see the notes after them.", "structure": {"cell": {"a": 4.823, "c": 7.226}, "sites": [["V", "2a", 0, 0, 0], ["B", "2c", 0, 0.5, 0.25], ["O", "8g", 0.0997, 0.2727, 0.1342]], "relaxed_in": "r²SCAN", "starting_structure": "a calculated one from the Materials Project"}, "values": {"gap_slope_with_pressure_meV_per_GPa": 29.7, "gap_slope_with_log_volume_eV": -0.51, "least_direct_gap_slope_with_log_volume_eV": -0.51, "hydrostatic_bulk_modulus_GPa": 17.1}, "ground_state": {"method": "r²SCAN", "program": "dft", "energy_above_hull_meV_per_atom": 17, "band_gap_eV": 3.31, "magnetic_order": "none"}, "notes_on_the_results": {"notes": ["With 2% less and more volume (steps of 0.02 in ln V), and the shape and atoms relaxed, the pressure changes by +0.33 and −0.35 GPa, which is a bulk modulus of 17.1 GPa. Each 1% of volume changes a by 0.47% and c by 0.05%.", "The r²SCAN gap changes by +11 meV when squeezed and by −9 meV when stretched, so dE/d ln V is −0.51 eV and dE/dP is 29.7 meV per GPa.", "The gap stays direct, so the least direct gap has nearly the same slope.", "A slope of under 1 eV in the volume is within the method's error, so even its sign is unsure.", "The remaining notes are on the crystal's structure and ground state.", "Learned potentials relaxed some other structures of this formula and put them higher, and DFT didn't calculate them, so one may still be lower."]}, "run_times": {"this_property": ["r²SCAN relaxation in a fixed cell, 3 runs (6 atoms, 432 k-points): from 9 s (1 step) to 54 s (5 steps) on 4 vCPUs (AMD EPYC), summing to 84 s.", "r²SCAN relaxation in a fixed cell, 2 runs (6 atoms, 432 k-points): 10 s (1 step) and 15 s (4 steps) on 4 vCPUs (AMD EPYC).", "r²SCAN single point with band energies, 3 runs (6 atoms, 5×5×5 k-mesh, bands at 41 k-points): 6 to 7 s each on 4 vCPUs (AMD EPYC), summing to 20 s.", "Together these used 8.6 vCPU-minutes."]}}